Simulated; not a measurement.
{"formula": "Ho2Au2Sn", "space_group": "P4_2/mnm", "property": "surface energy and work function", "of": {"face": "(1 0 0)", "termination": "half a plane of Sn, with 2 Au at 1.00 Å beneath it as cut"}, "method": {"name": "r²SCAN on a slab", "program": "our DFT code", "known_error": "In our r²SCAN tests, work functions were 0.2 eV too low on average and up to 0.7 (37 faces of 16 crystals), and five elements' mean surface energies within 21% of measurement; compounds' are untested."}, "notes": ["The surface stress is rough: in our test on one face of a metal, it went from 0.8 to 1.9 N/m with the mesh and the thickness.", "The cut leaves half of one plane on each side, and a face that ends in a whole plane can have very different values.", "The cut breaks 13.7 Ho–Au (2.98 to 3.05 Å), 13.7 Ho–Sn (3.42 to 3.48 Å), 6.9 Au–Sn (3.08 Å), 3.4 Au–Au (2.83 Å) and 1.7 Ho–Ho (3.52 Å) bonds per nm², for the two new faces together.", "The slab is bare and stoichiometric. A learned potential (PET-OMat) chose its cut and starting positions, from which r²SCAN relaxed it. A reconstruction may have been missed, and no other thickness was tried.", "The values leave out spin–orbit coupling.", "The remaining notes are on the crystal's structure and ground state.", "Ho is calculated as trivalent, with its 4f electrons held in the core, so their moment and levels are left out. Its PAW file is pslibrary's, regenerated with an added f projector that was set by agreement with VASP.", "The ground state's values with spin–orbit coupling are our DFT code's without it, plus the changes that VASP finds in r²SCAN, since our DFT code can't add it with our PAW files that hold 4f electrons in the core."], "caution": "The crystal's structure or ground state is in some doubt; see the notes after the results.", "values": {"surface_energy_J_per_m2": 1.13, "work_function_eV": 4.23, "tensile_surface_stress_averaged_over_directions_N_per_m": 2.0, "outer_atoms_move_out_from_slab_middle_A": {"Sn": -0.23}}, "structure": {"cell": {"a": 7.822, "c": 7.454}, "sites": [["Ho", "4f", 0.1591, 0.1591, 0], ["Ho", "4g", 0.3185, 0.6815, 0], ["Au", "8j", 0.3722, 0.3722, 0.2258], ["Sn", "4d", 0, 0.5, 0.25]], "relaxed_in": "r²SCAN", "starting_structure": "a calculated one from the Materials Project", "slab": {"atoms": 80, "thickness_A": 15.6, "surface_cell": {"a": 7.45, "b": 15.64, "gamma": 90.0}}}, "ground_state": {"method": "r²SCAN", "program": "our DFT code", "energy_above_hull_meV_per_atom": 39, "magnetic_order_without_4f_moments": "none"}, "notes_on_the_results": {"notes": ["Another cut of this face gives 1.15 J/m², as the mean of its two sides.", "The remaining notes are on the crystal's structure and ground state.", "Learned potentials relaxed some other structures of this formula and put them higher, and DFT didn't calculate them, so one may still be lower."]}, "run_times": {"this_property": ["The learned potential PET-OMat, first guess at the structure, which DFT may not use (20 atoms): 15 s on 4 vCPUs (AMD EPYC).", "The learned potential PET-OMat, screening and relaxations of candidate slabs, 3 runs (at most 112 atoms): from 99 s (1 face) to 5.6 min (14 faces) on 16 vCPUs (AMD EPYC), summing to 8.9 min.", "Our DFT code, r²SCAN relaxation in a fixed cell, 7 runs (cell with vacuum): from 56 s (40 atoms, 25 k-points, 6 steps) to 10 min (80 atoms, 15 k-points, 5 steps) on 16 vCPUs, summing to 32 min.", "Our DFT code, r²SCAN single point, 12 runs: from 38 s (20 atoms, 441 k-points) to 6.5 min (80 atoms, 28 k-points, cell with vacuum) on 16 vCPUs, summing to 29 min.", "Together these used 19 vCPU-hours.", "These runs were for 7 cuts of its faces together."]}}